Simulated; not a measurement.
{"formula": "RbYO2", "space_group": "R-3m", "property": "surface energy and band edges", "of": {"face": "(0 0 0 1)", "termination": "half a plane of Rb, with O at 2.11 Å beneath it as cut"}, "method": {"name": "r²SCAN on a slab, with HSE06 for the band edges that are marked so", "program": "dft", "known_error": "In our tests on ten faces, ionisation energies were on average 0.4 eV off in HSE06 and 0.8 in r²SCAN, and up to 1.1 and 1.7 too low (MgO), and seven faces' affinities 0.3 and 0.4 eV off on average, and up to 0.9 and 1.2; the surface energy is untested."}, "notes": ["The cut leaves half of one plane on each side, and a face that ends in a whole plane can have very different values.", "The cut breaks 28.6 Rb–O (2.91 Å) bonds per nm², for the two new faces together.", "The slab is bare and stoichiometric. A learned potential (PET-OMat) chose its cut and starting positions, from which r²SCAN relaxed it, with its middle held. A reconstruction may have been missed.", "The remaining notes are on the crystal's structure and ground state.", "The gap in r²SCAN is typically 20 to 30% too narrow, by our tests."], "caution": "Some of these results are doubtful; see the notes after them.", "values": {"surface_energy_J_per_m2": 0.63, "ionisation_energy_eV": 1.59, "electron_affinity_eV": -2.57, "ionisation_energy_hse06_eV": 2.2, "electron_affinity_hse06_eV": -2.95, "tensile_surface_stress_averaged_over_directions_N_per_m": 0.3, "outer_atoms_move_out_from_slab_middle_A": {"Rb": -0.3}}, "structure": {"cell": {"a": 3.482, "c": 19.517}, "sites": [["Rb", "3a", 0, 0, 0], ["Y", "3b", 0, 0, 0.5], ["O", "6c", 0, 0, 0.2253]], "relaxed_in": "r²SCAN", "starting_structure": "a calculated one from the Materials Project", "slab": {"atoms": 24, "thickness_A": 19.5, "surface_cell": {"a": 3.48, "b": 6.03, "gamma": 90.0}}}, "ground_state": {"method": "r²SCAN", "program": "dft", "energy_above_hull_meV_per_atom": 0, "magnetic_order": "none"}, "notes_on_the_results": {"notes": ["The ionisation energy lies outside the usual range, so it may be wrong.", "The slab's lowest empty level lies 2.9 eV below the crystal's conduction band. It isn't counted as a state of the face, since it is bound by under 0.7 eV, if at all, and so probably spreads into the vacuum."]}, "run_times": {"this_property": ["The learned potential PET-OMat, first guess at the structure, which DFT may not use (4 atoms): 10 s on 4 vCPUs (Intel Xeon).", "The learned potential PET-OMat, screening and relaxations of candidate slabs, 3 runs (at most 128 atoms): from 24 s (1 face) to 81 s (13 faces) on 16 vCPUs, summing to 2.3 min.", "r²SCAN relaxation in a fixed cell (24 atoms, 15 k-points, cell with vacuum, 5 steps): 3 s on one H100 GPU.", "r²SCAN single point, 4 runs: from 3 s (4 atoms, 180 k-points) to 15 s (24 atoms, 18 k-points, cell with vacuum) on 4 vCPUs, summing to 32 s.", "r²SCAN relaxation in a fixed cell, 5 runs (cell with vacuum): from 7 s (24 atoms, 15 k-points, 4 steps) to 68 s (40 atoms, 9 k-points, 8 steps) on 16 vCPUs (Intel Xeon), summing to 2.6 min.", "r²SCAN single point, 3 runs (cell with vacuum): from 17 s (32 atoms, 18 k-points) to 24 s (56 atoms, 9 k-points) on 16 vCPUs (Intel Xeon), summing to 61 s.", "r²SCAN single point, 5 runs (cell with vacuum): from 18 s (16 atoms, 8 k-points) to 50 s (24 atoms, 24 k-points) on 4 vCPUs (Intel Xeon), summing to 3.0 min.", "r²SCAN single point with band energies, 3 runs (cell with vacuum): from 31 s (32 atoms, 18 k-points, bands at 28 k-points) to 45 s (56 atoms, 9 k-points, bands at 20 k-points) on 16 vCPUs (Intel Xeon), summing to 1.8 min.", "r²SCAN single point with band energies, 2 runs (4 atoms, bands at 1 k-point): 6 s (81 k-points) and 6 s (108 k-points) on 4 vCPUs (Intel Xeon).", "HSE06 single point with band energies (4 atoms, 81 k-points, bands at 2 k-points): 6 s on 16 vCPUs (AMD EPYC).", "HSE06 single point, 3 runs (cell with vacuum): from 19 s (16 atoms, 8 k-points) to 71 s (24 atoms, 8 k-points) on 16 vCPUs (Intel Xeon), summing to 2.4 min.", "Together these used 3.0 vCPU-hours and 3 s of an H100.", "These runs were for 3 cuts of its faces together."]}}